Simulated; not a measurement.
{"formula": "CoO2", "space_group": "C2/m", "property": "relaxed structure and formation energy", "method": {"name": "r²SCAN+U+rVV10 (U = 2.3 eV on Co)", "program": "dft", "known_error": "On oxides and halides with a U in our tests, it missed measured formation enthalpies by 0.03 eV per atom and volumes by 2% on average. Its competing phases and elements may have used any of our builds. Put on one zero, their energies agreed within 0.13 meV per atom in nine of ten, but about one magnetic run in fifty ended in another state."}, "notes": ["A learned potential took the relaxation's first steps, and DFT finished it. No distortion of lower symmetry was looked for, except any that an order of spins or orbitals brings, so the crystal may be unstable against one.", "The hull is built from a list of measured and predicted phases of these elements, in the same method. Most of those were relaxed by a learned potential and then loosely by DFT, which in a few left the potential's cell as it was.", "The energies of the metals with a U, and of O₂, F₂ and Cl₂, each have a shift that is fitted to measured formation enthalpies.", "A label such as Co1 counts that element's sites, in the structure's order.", "The formation energy is relative to Co's fitted energy and O₂'s fitted energy.", "Its gap is called direct or indirect in the zone of the magnetic cell, which is twice as large as the crystal's primitive cell and folds its bands.", "In our tests on oxides, the gap in r²SCAN with a U missed measured ones by 0.5 eV on average, and was about as often too wide as too narrow.", "r²SCAN+U+rVV10 can choose the wrong magnetic order, or give one to a crystal that really has none.", "With a U, an order of the d orbitals can distort a crystal far more than it really does."], "caution": "Some of these results are doubtful; see the notes after them.", "structure": {"cell": {"a": 4.896, "b": 2.781, "c": 8.855, "beta": 101.05}, "sites": [["Co", "2a", 0, 0, 0], ["Co", "2d", 0, 0.5, 0.5], ["O", "4i", 0.1302, 0, 0.3929], ["O", "4i", 0.2955, 0, 0.8929]], "relaxed_in": "r²SCAN+U+rVV10 (U = 2.3 eV on Co)", "before_relaxation": {"source": "a calculated one from the Materials Project", "space_group": "C2/c", "cell": {"a": 2.821, "b": 4.929, "c": 10.616, "beta": 91.54}, "sites": [["Co", "4c", 0.25, 0.25, 0], ["O", "8f", 0.2411, 0.0828, 0.4116]]}}, "values": {"formation_energy_eV_per_atom": -0.806, "energy_above_hull_meV_per_atom": 200, "band_gap_eV": 1.32, "gap_is_direct": false, "least_direct_gap_eV": 1.77, "density_g_per_cm3": 5.1, "volume_Å3_per_atom": 9.86, "magnetic_order": "antiferromagnetic", "kind_of_order_is_decided_in_this_method": true, "net_moment_μB_per_formula_unit": 0.0, "dimensions_of_bonding": 2, "is_polar": false, "nearest_neighbours_Å": {"Co–O": 1.86}, "neighbours": {"Co1": "6 O (4 at 1.86 and 2 at 1.88 Å) [CoO₆ octahedron, angles 82 to 98°]", "Co2": "6 O (4 at 1.86 and 2 at 1.88 Å) [CoO₆ octahedron, angles 82 to 98°]", "O1": "3 Co (2 at 1.86 and 1 at 1.88 Å)", "O2": "3 Co (2 at 1.86 and 1 at 1.88 Å)"}, "shortest_distances_of_other_pairs_Å": {"Co–Co": 2.78}, "lowest_mixture_of_other_formulas": [{"formula": "Co3O4", "space_group": "Fd-3m", "share_of_atoms": 0.778, "formation_energy_eV_per_atom": -1.294, "structure_is_from": "the Materials Project"}, {"formula": "O2", "share_of_atoms": 0.222}], "energy_above_that_mixture_meV_per_atom": 200}, "measured": ["Measured on CoO2 (Cm): volume 10.12 Å³/atom (diffraction)."], "notes_on_the_results": {"notes": ["The crystal's structure is within 0.1 Å of space group R-3m.", "The crystal's relaxation began in space group C2/c with 6 atoms in the primitive cell, and didn't keep that symmetry.", "Through its 6 O, each Co shares edges with 6 Co.", "The strongest bonds, judged by their lengths, form layers, and the shortest contact between those is O–O at 2.95 Å.", "Another structure of this formula, one from our own calculations in space group Pnnm, lies 85 meV per atom below the crystal. That structure has a formation energy of −0.891 eV per atom and 8.3 Å³ per atom, and is listed with 6 atoms in its primitive cell. On its own mesh of k-points, that structure's gap is zero in r²SCAN+U+rVV10 (a full calculation may find another magnetic order, and a gap that differs by about 1 eV).", "Another structure of this formula, in space group C2/m, lies 52 meV per atom below the crystal.", "Occupations of the d shells' natural orbitals, out of 1 for each spin, with U = 2.3 eV on Co: Co1, majority 0.99 × 3, 0.55 × 2 and minority 0.99 × 2, 0.45, 0.40, 0.14; Co2, majority 0.99 × 3, 0.55 × 2 and minority 0.99 × 2, 0.45, 0.40, 0.15.", "The electrons with a U may settle in several states, and this is the lowest that a search found in this cell. The orbitals with a U have less symmetry than the starting structure, and the atoms were free to follow."]}, "run_times": {"relaxation_and_ground_state": ["The learned potential PET-OMat, first guess at the structure, which DFT may not use (6 atoms): 10 s on 4 vCPUs (AMD EPYC).", "r²SCAN+U+rVV10 single point, 37 runs: from 4 s (6 atoms, 144 k-points, light settings) to 26 s (6 atoms, 432 k-points, spin-polarised, light settings) on 4 vCPUs (AMD EPYC), summing to 7.7 min.", "r²SCAN+U+rVV10 single point, 29 runs (spin-polarised, light settings): from 6 s (6 atoms, 384 k-points) to 28 s (12 atoms, 240 k-points) on 16 vCPUs (AMD EPYC), summing to 5.6 min.", "r²SCAN+U+rVV10 search for the lowest filling of the orbitals, 4 runs (spin-polarised, light settings): from 21 s to 2.0 min (both of those: 6 atoms, 50 k-points) on 4 vCPUs (AMD EPYC), summing to 4.0 min.", "r²SCAN+U+rVV10 relaxation, 19 runs (spin-polarised): from 8 s (6 atoms, 768 k-points, 2 steps) to 46 s (12 atoms, 360 k-points, 2 steps) on 16 vCPUs (AMD EPYC), summing to 7.5 min.", "r²SCAN+U+rVV10 relaxation (6 atoms, 144 k-points, spin-polarised, 2 steps): 14 s on 4 vCPUs (AMD EPYC).", "r²SCAN+U+rVV10 single point with band energies, 3 runs (12 atoms, 360 k-points, spin-polarised): from 34 s (bands at 30 k-points) to 48 s (bands at 273 k-points) on 16 vCPUs (AMD EPYC), summing to 2.1 min.", "Together these used 4.9 vCPU-hours."]}}